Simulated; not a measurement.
{"formula": "BaFe2Al9", "space_group": "P6/mmm", "property": "magnetic ground state among collinear orders", "method": {"name": "r²SCAN", "program": "dft", "known_error": "On metals of V to Ni other than oxides and halides in our tests, it told rightly whether a magnet has a net moment or is an antiferromagnet in 82 of 96, made strong magnets' net moments 14% too large on average, and gave moments to 13 of 22 that have no magnetic order."}, "notes": ["The moments are spins alone, and a site's is that within a sphere whose radius is about 0.4 of its atom's shortest bond.", "r²SCAN can give a metal moments that are too large, or that the real one lacks, and can choose the wrong order."], "caution": "Some of these results are doubtful; see the notes after them.", "structure": {"cell": {"a": 7.979, "c": 3.936}, "sites": [["Ba", "1a", 0, 0, 0], ["Fe", "2c", "1/3", "2/3", 0], ["Al", "3f", 0.5, 0, 0], ["Al", "6m", 0.2169, 0.4338, 0.5]], "relaxed_in": "r²SCAN", "starting_structure": "a calculated one from the Materials Project"}, "values": {"magnetic_order": "antiferromagnetic", "kind_of_order_is_decided_in_this_method": true, "net_moment_μB_per_formula_unit": 0.0, "site_moments_μB": {"Ba": [0.04, -0.04], "Fe": [1.19, -1.19]}, "list_of_orders": [{"order": "the ground state's order (spins opposed in all of the Fe–Fe pairs at 3.98 Å and none at 4.58 Å)", "energy_meV_per_magnetic_atom": -17.6}, {"order": "parallel spins (0.9 μB on Fe)", "energy_meV_per_magnetic_atom": 0}, {"order": "no moments", "energy_meV_per_magnetic_atom": 23}, {"order": "spins opposed in none of the Fe–Fe pairs at 3.98 Å and all at 4.58 Å (0.2 μB on Fe)", "energy_meV_per_magnetic_atom": 23}]}, "ground_state": {"method": "r²SCAN", "program": "dft", "energy_above_hull_meV_per_atom": 0}, "notes_on_the_results": {"notes": ["By their coarse meshes of k-points, the list's energies can be several meV off.", "Spins are opposed in all of the Fe–Fe pairs at 3.94 Å and in none at 4.61 Å. The spins form alternating (001) layers, 3.9 Å apart.", "This is the lowest state found from 14 collinear starts. The list's distances and energies, per Fe, are from rougher runs with fewer k-points, on the structure relaxed from parallel spins. With the two compared states relaxed and with the full k-points, this state lies 29 meV per Fe below parallel spins. The list leaves out further states, from +68 up."]}}